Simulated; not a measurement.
{"formula": "La5AsS5", "space_group": "C2/m", "property": "relaxed structure and formation energy", "method": {"name": "r²SCAN+rVV10", "program": "dft"}, "notes": ["A learned potential took the relaxation's first steps, and DFT finished it. No distortion of lower symmetry was looked for, except any that an order of spins or orbitals brings, so the crystal may be unstable against one.", "The hull is built from a list of measured and predicted phases of these elements, in the same method. Most of those were relaxed by a learned potential and then loosely by DFT, which in a few left the potential's cell as it was.", "The states at the Fermi level are averaged over about 0.1 eV.", "A label such as La1 counts that element's sites, in the structure's order.", "The formation energy is relative to double hcp La, grey As and orthorhombic S₈.", "Our list of phases has no other structure of this formula, so none was compared."], "structure": {"cell": {"a": 13.266, "b": 5.9, "c": 8.397, "beta": 108.39}, "sites": [["La", "2a", 0, 0, 0], ["La", "4i", 0.3341, 0, 0.6613], ["La", "4i", 0.339, 0, 0.1773], ["As", "2b", 0, 0.5, 0], ["S", "2d", 0, 0.5, 0.5], ["S", "4i", 0.1698, 0, 0.3306], ["S", "4i", 0.1739, 0, 0.8447]], "relaxed_in": "r²SCAN+rVV10", "before_relaxation": {"source": "a calculated one from the Alexandria database", "space_group": "C2/m", "cell": {"a": 13.297, "b": 5.922, "c": 8.438, "beta": 108.54}, "sites": [["La", "2a", 0, 0, 0], ["La", "4i", 0.3334, 0, 0.6613], ["La", "4i", 0.3387, 0, 0.1769], ["As", "2b", 0, 0.5, 0], ["S", "2d", 0, 0.5, 0.5], ["S", "4i", 0.1709, 0, 0.3298], ["S", "4i", 0.1747, 0, 0.8463]]}}, "values": {"formation_energy_eV_per_atom": -2.324, "energy_above_hull_meV_per_atom": 70, "cohesive_energy_eV_per_atom": 5.92, "band_gap_eV": 0.0, "states_at_fermi_level_per_eV_per_atom": 0.33, "unenhanced_sommerfeld_coefficient_mJ_per_K2_per_mol_of_atoms": 0.78, "density_g_per_cm3": 4.95, "volume_Å3_per_atom": 28.35, "magnetic_order": "none", "dimensions_of_bonding": 3, "is_polar": false, "nearest_neighbours_Å": {"La–S": 2.87, "La–As": 2.95}, "neighbours": {"La1": "2 As at 2.95 Å and 4 S (2 at 2.97 and 2 at 2.99 Å) [LaAs₂S₄ octahedron, angles 87 to 93°]", "La2 and La3": "5 S at 2.87 to 2.99 Å and 1 As at 2.96 to 3.00 Å [LaS₅As octahedron, angles 86 to 94°]", "As": "6 La (2 at 2.95, 2 at 2.96 and 2 at 3.00 Å)", "S1": "4 La (2 at 2.87 and 2 at 2.93 Å)", "S2 and S3": "5 La at 2.92 to 2.99 Å"}, "lowest_mixture_of_other_formulas": [{"formula": "La3AsS2", "space_group": "Immm", "share_of_atoms": 0.545, "formation_energy_eV_per_atom": -2.275, "structure_is_from": "Alexandria"}, {"formula": "La2S3", "space_group": "Pnma", "share_of_atoms": 0.455, "formation_energy_eV_per_atom": -2.538, "structure_is_from": "the Materials Project"}], "energy_above_that_mixture_meV_per_atom": 70}, "notes_on_the_results": {"notes": ["Through its 2 As and 4 S, La1 shares edges with 10 La, and corners with 6 La (La–As/S–La 175 to 180°). Through its 1 As and 5 S, La2 shares edges with 9 La, and corners with 6 La (La–S/As–La 175 to 180°). Through its 1 As and 5 S, La3 shares edges with 10 La, and corners with 4 La (La–S/As–La 172 to 180°).", "No lower state came from starting with parallel spins."], "on_the_method": {"known_error": "On compounds with a large volume per atom in our tests, it missed measured formation enthalpies by 0.06 eV per atom and volumes by 1.7% on average. Its competing phases and elements may have used any of our builds. Put on one zero, their energies agreed within 0.13 meV per atom in nine of ten, but about one magnetic run in fifty ended in another state."}}, "run_times": {"relaxation_and_ground_state": ["The learned potential PET-MAD, first guess at the structure, which DFT may not use (11 atoms): 11 s on 4 vCPUs (Intel Xeon).", "r²SCAN+rVV10 single point (11 atoms, 36 k-points, spin-polarised): 19 s on 4 vCPUs (AMD EPYC).", "r²SCAN+rVV10 single point, 4 runs (11 atoms): from 7 s (120 k-points, light settings) to 14 s (288 k-points) on 16 vCPUs (AMD EPYC), summing to 43 s.", "r²SCAN+rVV10 relaxation (11 atoms, 147 k-points, 5 steps): 16 s on 16 vCPUs (AMD EPYC).", "r²SCAN+rVV10 single point with band energies (11 atoms, 180 k-points, bands at 219 k-points): 13 s on 16 vCPUs (AMD EPYC).", "Together these used 21 vCPU-minutes."]}}